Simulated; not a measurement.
{"formula": "C16H16NO2Ru", "space_group": "P-1", "property": "orbital make-up of the electronic states", "method": {"name": "r²SCAN+rVV10, with Löwdin's projections of the states", "program": "our DFT code", "known_error": "In our tests on 61 crystals, our DFT code and VASP agreed within 0.05 eV on a centre and 1 point on a share nine times in ten, but another choice of orbitals often changes a share by 10 to 60% of itself, and typically moves a centre by 0.1 eV, or by 0.3 for an early metal's d and 0.7 for a metal's p."}, "notes": ["Our DFT code projects the states on free atoms' orbitals, made orthogonal by Löwdin's method, and our own script averages over energy, so counts and shares are approximate.", "A shell's centre is the mean energy of the middle 80% of its filled states, over all its element's atoms, and its marks are the means around their 10% and 90% points. Its count includes its share of the bonds, so a formally empty shell has one too.", "Energies are from the valence-band top, and states are counted down to −12 eV. A shell may have gaps between its marks, so its centre is a mean and needn't be a level. Weight in a distant band can pull a mark far out, and the centre too.", "The shares of the highest filled and the lowest empty state are means over any states that are degenerate with them. Those within 0.3 eV can differ, since a flatter band nearby can outweigh that state.", "The rest of the states lies in shells that aren't named, such as most elements' outer s, or in no orbital, as between the atoms. Most metals' empty p shells aren't projected on, so their neighbours' counts and shares take in part of that weight.", "The remaining notes are on the crystal's structure and ground state.", "In a crystal of molecules, the gap in r²SCAN+rVV10 was typically 35 to 45% narrower than by G₀W₀ in our tests."], "caution": "Some of these results are doubtful; see the notes after them.", "structure": {"cell": {"a": 7.604, "b": 8.421, "c": 11.966, "alpha": 104.91, "beta": 101.6, "gamma": 108.55}, "sites": [["N", "2i", 0.2121, 0.2925, 0.3702], ["H", "2i", 0.0032, 0.6166, 0.7259], ["H", "2i", 0.0529, 0.5842, 0.4464], ["H", "2i", 0.0621, 0.7978, 0.5199], ["H", "2i", 0.1421, 0.7579, 0.3896], ["H", "2i", 0.0699, 0.1223, 0.7114], ["H", "2i", 0.1251, 0.1904, 0.183], ["H", "2i", 0.1641, 0.0799, 0.5886], ["H", "2i", 0.2083, 0.8709, 0.9447], ["H", "2i", 0.3124, 0.539, 0.5742], ["H", "2i", 0.3273, 0.0108, 0.1706], ["H", "2i", 0.3261, 0.2092, 0.7364], ["H", "2i", 0.4713, 0.4666, 0.6571], ["H", "2i", 0.4934, 0.497, 0.8836], ["H", "2i", 0.4639, 0.9811, 0.6353], ["H", "2i", 0.4677, 0.7891, 0.4385], ["H", "2i", 0.513, 0.7979, 0.0423], ["Ru", "2i", 0.1268, 0.4892, 0.935], ["C", "2i", 0.0339, 0.7009, 0.4313], ["C", "2i", 0.1171, 0.2733, 0.9479], ["C", "2i", 0.1328, 0.6231, 0.7878], ["C", "2i", 0.1669, 0.5914, 0.1161], ["C", "2i", 0.171, 0.3464, 0.6502], ["C", "2i", 0.1843, 0.18, 0.674], ["C", "2i", 0.2159, 0.1905, 0.2656], ["C", "2i", 0.2216, 0.4979, 0.767], ["C", "2i", 0.2413, 0.7579, 0.904], ["C", "2i", 0.3282, 0.422, 0.5908], ["C", "2i", 0.3236, 0.2977, 0.4744], ["C", "2i", 0.3288, 0.0894, 0.2583], ["C", "2i", 0.3903, 0.5597, 0.8723], ["C", "2i", 0.4034, 0.7207, 0.9549], ["C", "2i", 0.4404, 0.1988, 0.4753], ["C", "2i", 0.4436, 0.0938, 0.366], ["O", "2i", 0.1198, 0.141, 0.9584], ["O", "2i", 0.3, 0.6625, 0.2068]], "relaxed_in": "r²SCAN+rVV10", "starting_structure": "a measured one from the Crystallography Open Database"}, "values": {"filled_shells": {"N 2p": {"electrons_per_atom": 3.6, "centre_eV": -4.03, "lower_mark_eV": -10.0, "upper_mark_eV": -1.3}, "H 1s": {"electrons_per_atom": 0.7, "centre_eV": -5.96, "lower_mark_eV": -9.9, "upper_mark_eV": -3.5}, "Ru 4d": {"electrons_per_atom": 6.9, "centre_eV": -2.84, "lower_mark_eV": -7.6, "upper_mark_eV": -0.9}, "C 2p": {"electrons_per_atom": 2.8, "centre_eV": -5.41, "lower_mark_eV": -9.3, "upper_mark_eV": -2.2}, "O 2p": {"electrons_per_atom": 4.5, "centre_eV": -6.12, "lower_mark_eV": -9.0, "upper_mark_eV": -1.9}}, "shares_within_0.3_eV_of_the_valence_band_top_percent": {"C 2p": 52, "O 2p": 25, "Ru 4d": 19, "the rest": 3}, "shares_within_0.3_eV_of_the_conduction_band_bottom_percent": {"Ru 4d": 42, "C 2p": 42, "O 2p": 5, "N 2p": 1, "H 1s": 1, "the rest": 9}, "shares_of_the_highest_filled_state_percent": {"C 2p": 52, "O 2p": 26, "Ru 4d": 19, "the rest": 3}, "shares_of_the_lowest_empty_state_percent": {"C 2p": 42, "Ru 4d": 41, "O 2p": 5, "N 2p": 2, "H 1s": 1, "the rest": 9}}, "ground_state": {"method": "r²SCAN+rVV10", "program": "our DFT code", "energy_above_hull_meV_per_atom": 169, "magnetic_order": "none"}, "notes_on_the_results": {"notes": ["What a shell has below the lowest energy that is counted, as in the 2s bands of N, O and F, is left out, so its count can be short. That limit may run through a band here, so the marks and centres of N 2p may depend on it.", "The remaining notes are on the crystal's structure and ground state.", "Its volume ends 7% smaller than in the measured structure from which it began. The calculation leaves out thermal and zero-point expansion."]}, "run_times": {"this_property": ["Our DFT code, r²SCAN+rVV10 single point with density of states (72 atoms, 48 k-points, 320-point k-mesh for the density of states): 5.2 min on 16 vCPUs (Intel Xeon)."]}}